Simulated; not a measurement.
{"guest": "Al", "face": "PtSi(011)", "about": "Al in place of Si, from the face inwards. That bears on whether it gathers at the face of a growing film of PtSi, or is buried in it. The face was cut from the crystal with a = 5.66, b = 3.63, c = 5.97 Å, with Si outermost.", "method": "Plane-wave PAW DFT in VASP 6.6.1, with its usual datasets at 450 eV. rev-vdW-DF2 made the structures, from the proposals of the learned potential PET-MAD. RPBE, BEEF-vdW and r²SCAN+rVV10 are single points on those, with all lengths scaled to each one's own lattice. The face is an ideal one, in a small cell with no other defect, and energies are electronic unless they say otherwise. The slab is Pt32Si32, 11.3 Å thick with its lowest 20 atoms held, in a cell of 0.79 nm² by 24.9 Å. Its k-mesh is 3×3 for structures and 4×4 shifted for energies, which are extrapolated from a Gaussian smearing of 0.2 eV, and have a dipole correction. The slab's runs have no spin, and each state was tested for a magnet from one start in rev-vdW-DF2. As the clean slab relaxed, an atom moved by 0.34 Å from the ideal cut. Against rev-vdW-DF2's, lengths are +0.7% in RPBE, +0.5% in BEEF-vdW, -0.5% in r²SCAN+rVV10. The guest is counted from solid Al, and the atom that it replaces from solid Si, which needn't be in equilibrium with this compound.", "search": "One Si atom was replaced in each of 4 of its planes. At each site, PET-MAD relaxed 32 starts up to 1.5 Å off the site, and DFT the lowest one or two that stayed within 2.4 Å of it and left the other atoms on theirs. Any structure in which whole planes of the film had slid was set aside, even if lower, since these values are for the unfaulted film. The guest may be lower between the atoms, on top of the face, or where a neighbour has filled the site, none of which is sought here, and nor is any barrier.", "known_errors": ["Our check against measurements, mostly quoted ones, had only lone atoms in pure metals, with no halogen and only two on a lattice site. It added the interstitials' zero-point energies. For the deepest H's energy against the enthalpy of solution in the bulk, in 14 cases (H), rev-vdW-DF2 was off by a mean 0.11 eV (24% of their mean size), and by 21% in the changes between them, which met our mark. The first figure is 42% in RPBE, 52% in BEEF-vdW and 23% in r²SCAN+rVV10. For the face's state against the deepest, beside the enthalpy of segregation, in 15 cases (C, S, Si and H), rev-vdW-DF2 was off by a mean 0.29 eV (23% of their mean size), and by 56% in the changes between them, which missed our mark. The first figure is 25% in RPBE, 25% in BEEF-vdW and 30% in r²SCAN+rVV10. Those on a lattice site were off by 0.70 eV (50%) and 0.75 eV (79%), against measurements that we had marked beforehand as weak.", "In random samples, the differences between a case's states and tops moved by a mean 0.01 eV (1% of their mean size) and at most 0.10 eV, in 174 cases, with two more k-points each way in rev-vdW-DF2. Lone atoms' formation energies then moved by a mean 0.01 eV (1% of their mean size) and at most 0.14 eV, in 171 cases. The Bader charges' grid wasn't tested.", "Our DFT code, a second code with its own datasets, differed on the energies between states and tops by a mean 0.02 eV (1% of their mean size) and at most 0.14 eV, in 122 cases, and in r²SCAN+rVV10 by a mean 0.02 eV (1% of their mean size) and at most 0.15 eV, in 122 cases. It didn't repeat the formation energies.", "On lattice sites, a larger slab moved those differences in rev-vdW-DF2 by a mean 0.11 eV (13% of their mean size) and at most 0.53 eV, in 18 cases, and the formation energies by a mean 0.09 eV (5% of their mean size) and at most 0.59 eV, in 20 cases.", "Between the atoms, a larger slab moved those differences in rev-vdW-DF2 by a mean 0.08 eV (4% of their mean size) and at most 0.37 eV, in 9 cases, and the formation energies by a mean 0.05 eV (4% of their mean size) and at most 0.20 eV, in 9 cases.", "With three times the starts, on the same potential, 1 of 119 states and 1 of 15 tops were new or over 0.05 eV lower."], "sites": [{"site_under_the_outermost_atoms_Å": 0.0, "the_guest_lies": "in the site", "formation_energy_eV": {"rev-vdW-DF2": -0.5, "RPBE": -0.4, "BEEF-vdW": -0.45, "r²SCAN+rVV10": -0.52, "range": "0.12 eV, 26% of their mean size", "signs": "agree"}, "energy_over_that_at_5.1_Å_eV": {"rev-vdW-DF2": 0.34, "RPBE": 0.4, "BEEF-vdW": 0.37, "r²SCAN+rVV10": 0.37, "range": "0.06 eV, 16% of their mean size", "signs": "agree"}, "in_rev-vdW-DF2": {"move_off_the_site_Å": 0.07, "height_over_the_clean_face's_outermost_atoms_Å": -0.06, "nearest_neighbours_Å": {"Pt": [2.5, 2.51, 2.54, 2.55], "Si": [2.72]}, "bader_charge_e": 1.59, "largest_move_of_a_film_atom_Å": 0.04, "it_and_its_neighbours_Å": "Al 0.00 0.00 -0.06; Pt -0.03 -2.33 -0.97; Pt -1.00 2.11 -0.97; Pt 2.22 -0.55 -1.16; Pt -2.25 -0.46 -1.16; Si 1.28 1.60 -1.85"}}, {"site_under_the_outermost_atoms_Å": 1.9, "the_guest_lies": "in the site", "formation_energy_eV": {"rev-vdW-DF2": -0.57, "RPBE": -0.54, "BEEF-vdW": -0.56, "r²SCAN+rVV10": -0.6, "range": "0.06 eV, 11% of their mean size", "signs": "agree"}, "energy_over_that_at_5.1_Å_eV": {"rev-vdW-DF2": 0.27, "RPBE": 0.26, "BEEF-vdW": 0.26, "r²SCAN+rVV10": 0.29, "range": "0.03 eV, 11% of their mean size", "signs": "agree"}, "in_rev-vdW-DF2": {"move_off_the_site_Å": 0.09, "height_over_the_clean_face's_outermost_atoms_Å": -1.95, "nearest_neighbours_Å": {"Pt": [2.5, 2.51, 2.54, 2.54, 2.57, 2.73], "Si": [2.75, 2.9]}, "bader_charge_e": 1.99, "largest_move_of_a_film_atom_Å": 0.13, "it_and_its_neighbours_Å": "Al 0.00 0.00 -1.95; Pt 0.93 -2.16 -1.11; Pt 0.06 2.37 -1.14; Pt 2.27 0.52 -0.93; Pt -2.29 0.50 -0.95; Pt -0.40 -0.99 -4.28; Pt 0.94 1.60 -3.95; Si -1.27 -1.56 -0.07; Si -2.63 -0.55 -3.06"}}, {"site_under_the_outermost_atoms_Å": 3.1, "the_guest_lies": "in the site", "formation_energy_eV": {"rev-vdW-DF2": -0.9, "RPBE": -0.87, "BEEF-vdW": -0.9, "r²SCAN+rVV10": -0.96, "range": "0.09 eV, 10% of their mean size", "signs": "agree"}, "energy_over_that_at_5.1_Å_eV": {"rev-vdW-DF2": -0.05, "RPBE": -0.07, "BEEF-vdW": -0.07, "r²SCAN+rVV10": -0.07, "range": "0.02 eV, of values near zero", "signs": "agree"}, "in_rev-vdW-DF2": {"move_off_the_site_Å": 0.06, "height_over_the_clean_face's_outermost_atoms_Å": -3.01, "nearest_neighbours_Å": {"Pt": [2.43, 2.5, 2.53, 2.6, 2.6, 2.61], "Si": [2.88, 2.92]}, "bader_charge_e": 2.04, "largest_move_of_a_film_atom_Å": 0.12, "it_and_its_neighbours_Å": "Al 0.00 0.00 -3.01; Pt -0.94 -0.63 -0.85; Pt 2.27 0.45 -3.96; Pt -2.27 0.48 -4.01; Pt 1.34 1.13 -1.09; Pt 0.02 2.32 -4.18; Pt 0.91 -2.15 -4.18; Si -1.30 -1.58 -5.04; Si 0.04 -2.68 -1.87"}}, {"site_under_the_outermost_atoms_Å": 5.1, "the_guest_lies": "in the site", "formation_energy_eV": {"rev-vdW-DF2": -0.84, "RPBE": -0.8, "BEEF-vdW": -0.82, "r²SCAN+rVV10": -0.89, "range": "0.09 eV, 11% of their mean size", "signs": "agree"}, "in_rev-vdW-DF2": {"move_off_the_site_Å": 0.05, "height_over_the_clean_face's_outermost_atoms_Å": -5.08, "nearest_neighbours_Å": {"Pt": [2.49, 2.51, 2.52, 2.56, 2.62, 2.69], "Si": [2.87, 2.9]}, "bader_charge_e": 2.0, "largest_move_of_a_film_atom_Å": 0.08, "it_and_its_neighbours_Å": "Al 0.00 0.00 -5.08; Pt 0.78 0.66 -7.35; Pt 2.24 -0.55 -4.11; Pt -2.29 -0.48 -4.15; Pt -0.95 2.09 -3.94; Pt -0.03 -2.36 -3.95; Pt -1.47 -1.18 -7.00; Si 1.30 1.59 -3.08; Si -0.13 2.69 -6.14"}}], "run_times": ["rev-vdW-DF2 single points on a crystal at several volumes in VASP, 3 runs (1 to 8 atoms): 364 to 790 s each on 16 vCPUs (AMD EPYC).", "RPBE single points on a crystal at several volumes in VASP, 3 runs (1 to 8 atoms): 19 to 208 s each on 16 vCPUs (AMD EPYC).", "BEEF-vdW single points on a crystal at several volumes in VASP, 3 runs (1 to 8 atoms): 347 to 862 s each on 16 vCPUs (AMD EPYC).", "r²SCAN+rVV10 single points on a crystal at several volumes in VASP, 3 runs (1 to 8 atoms): 100 to 845 s each on 16 vCPUs (AMD EPYC).", "a search with the learned potential PET-MAD, 5 runs (64 atoms): 38 to 73 s each on 16 vCPUs (AMD EPYC, Intel Xeon).", "rev-vdW-DF2 relaxation of a slab in VASP, with the learned potential PET-MAD choosing the steps, 6 runs (64 atoms): 582 to 879 s each on 16 vCPUs (AMD EPYC, Intel Xeon).", "rev-vdW-DF2 single point on a slab in VASP, with Bader's charges by critic2, 5 runs (64 atoms): 338 to 523 s each on 16 vCPUs (AMD EPYC).", "RPBE, BEEF-vdW and r²SCAN+rVV10 single points on a slab in VASP, 5 runs (64 atoms): 1,772 to 2,630 s each on 16 vCPUs (AMD EPYC, Intel Xeon).", "rev-vdW-DF2 test for spin in VASP, 5 runs (64 atoms): 1,245 to 4,298 s each on 16 vCPUs (AMD EPYC, Intel Xeon)."]}